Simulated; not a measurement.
{"formula": "BaSe", "space_group": "Fm-3m", "property": "point defect", "of": {"defect": "K on Ba's site"}, "method": {"name": "HSE06 supercell at one k-point, with the atoms held where r²SCAN+rVV10 left them after a search in PBEsol, and corrected for its size", "program": "VASP 6.6.1, with our DFT code for the band gap and the permittivities, and pydefect 0.10.1 for the correction", "known_error": "Only two deep acceptors' levels were checked, which were 0.06 and 0.13 eV deeper than measured; it binds localised holes less deeply than our study in r²SCAN, by up to 2 eV in the widest gaps."}, "notes": ["Charges from +1 to −1 were calculated, in a supercell of 54 atoms whose images lie 14.0 Å apart. There, at one mean-value k-point, away from Γ, VASP relaxed ten defect structures with PBEsol, and then, with r²SCAN+rVV10, the best at each charge that the defect held. A relaxation stops, often at its first step in the second functional, once it is predicted to gain under 4 meV more in the first or 8 meV in the second, and that gain is counted. One that runs out of steps may have up to 50 meV left. The size correction (after Kumagai and Oba) uses a static permittivity of 11.9.", "Only the nearest neighbours are listed, so longer bonds may be left out.", "The remaining notes are on the crystal's structure and ground state.", "The gap in r²SCAN+rVV10 is typically 20 to 30% too narrow, by our tests."], "caution": "Some of these results are doubtful; see the notes after them.", "values": {"host_band_gap_eV": 2.81, "stable_charges": [0, -1], "further_charges_may_be_stable": true, "transition_levels": [{"charges": "0/-1", "above_valence_band_eV": null, "below_conduction_band_eV": null}]}, "structure": {"cell": {"a": 6.609}, "sites": [["Ba", "4a", 0, 0, 0], ["Se", "4b", 0.5, 0.5, 0.5]], "relaxed_in": "r²SCAN+rVV10", "starting_structure": "a measured one from the Crystallography Open Database"}, "ground_state": {"method": "r²SCAN+rVV10", "program": "our DFT code", "energy_above_hull_meV_per_atom": 0, "magnetic_order": "none"}, "notes_on_the_results": {"notes": ["VASP then ran HSE06 on two of the defect's structures and on the perfect cell, with the atoms held. Those are the states that were stable in r²SCAN or might become so, and the hybrid hasn't tested any other charge. The valence-band top is the perfect cell's highest level, moved by r²SCAN's step from its k-point to the true top, and the gap of 2.8 eV is HSE06's by our DFT code.", "As the Fermi level rises through the gap, the defect's charge goes from 0 to −1. (0/−1) isn't settled: at a charge of 0, the study in r²SCAN, with self-interaction taken out, traps its hole, and the hybrid binds it less than that study does, and by under 0.6 eV if at all, on a structure from that study. It isn't known whether the defect can turn positive.", "Counting from the valence-band top, the study from r²SCAN+rVV10's energies, in the same gap, has (0/−1) at 0.36 eV. That study's energy at a charge of 0 isn't plain r²SCAN's, whose self-interaction tends to spread a carrier. The trapped hole's energy is taken from its orbital, as calculated in the same structure without that carrier.", "At a charge of −1, it has 6 Se at 3.39 Å, where Ba had 6 Se at 3.30 Å.", "In HSE06 some of the charge is in a band at a charge of 0, so that state is left out.", "With self-interaction taken out, the study in r²SCAN traps a hole 0.36 eV from the valence-band top, at a charge of 0. Methods can differ by half an eV or more on such a carrier, even on one structure.", "These further numbers aren't settled. A state at a charge of 0 isn't counted, since some of the charge is in a band. If it is counted, then by HSE06's own states, at 0 and −1, (0/−1) lies 0.04 eV above the valence-band top. The energy of so spread a hole depends on the cell. At its one k-point, the perfect crystal's highest filled level lies 0.10 eV below the valence-band top, and the hole gains up to 0.07 eV by exchange with itself.", "No starting structure put a second hole into the first one's distortion, so a state with two may lie lower than any here, which would deepen its level or add one.", "HSE06 often makes so wide a gap too narrow, by a few tenths of an eV or, in the widest, by over 2 eV, so levels may lie further from one edge or both than is given, and one just inside the true gap may be missed."]}, "run_times": {"this_property": ["Our DFT code, r²SCAN single point, 2 runs (2 atoms): 5 s (5×5×5 k-mesh) and 5 s (8×8×8 k-mesh) on 4 vCPUs (AMD EPYC).", "Our DFT code, r²SCAN single point with band energies, 4 runs (2 atoms): from 4 s (5×5×5 k-mesh, bands at 11 k-points) to 6 s (5×5×5 k-mesh, bands at 47 k-points) on 4 vCPUs (AMD EPYC), summing to 20 s.", "Our DFT code, HSE06 single point with band energies (2 atoms, 5×5×5 k-mesh, bands at 2 k-points): 10 s on 16 vCPUs (AMD EPYC).", "Our DFT code, r²SCAN DFPT Γ-point phonons, permittivity and Born charges with their ground state (2 atoms, 6×6×6 k-mesh, further k-points of its own for the field's response): 13 s on 4 vCPUs (AMD EPYC).", "pydefect, finite-size charge corrections, 13 runs: 2 to 4 s each on 4 vCPUs (AMD EPYC), summing to 34 s.", "Its runs, timed or not, include those on the perfect crystal, and the semilocal search for the defect's structures."]}}